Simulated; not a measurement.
{"film": "amorphous In–Ga oxide (In:Ga = 1:1)", "defect": "one added H", "method": "Plane-wave PAW DFT in VASP 6.6.1, with the potentials In_d, Ga_d_GW, Zn, O and H, at 450 eV, in a periodic amorphous cell of about 72 metal atoms, made self-consistent at the one k-point (¼, ¼, ¼). Each run begins with a rough one in PBEsol, which in a charged cell gives a BRMIX warning, as it starts from neutral atoms. Every run is a single point at a structure that r²SCAN relaxed in our DFT code, in a cell that a learned potential had quenched. A defect's structure is a minimum from a search about one site. It needn't be the lowest there, nor its charge the stable one. The cell has one defect for about 100 O, and a uniform background cancels any charge. Its O are matched to the perfect film's by the least movement, which also names any vacant site, and a distance from the defect is from the nearest of that site and its H. r²SCAN and LAK are meta-GGAs, and HSE06 is a screened hybrid. A quadrupole coupling, as NMR sees it, is C_Q = eQV_zz/h, where V_zz is the largest principal value in size of the electric field gradient at the nucleus, with the atoms at rest and no spin. η is that tensor's asymmetry, from 0 to 1, and near 1 the sign of C_Q means little. Q is 2.85783 for ²H, −25.58 for ¹⁷O, 772 for ¹¹⁵In, 107 for ⁷¹Ga and 122 for ⁶⁷Zn, in mb (Pyykkö, Mol. Phys. 116, 1328, 2018), the last good to 8%. The cores are frozen, so their polarisation is left out. The atoms described are any H, any hydroxyl's O, the nearest metal to any H on metal and, where electrons are trapped, the nearby metal or pair of metals whose spheres gain most s electrons in r²SCAN. Beside an H, those must also match the metals that hold the electrons in our DFT code. If that leaves no O or no metal, the most changed one is added, which is that within 4 Å whose 1s level the defect moves most, up or down. In, Ga and Zn count as bonded to O within 2.65, 2.35 and 2.5 Å, and to H within 2.45, 2.2 and 2.25, and H to O within 1.3.", "film's_making": "The film is modelled by 8 cubic, periodic and stoichiometric cells of 180 atoms, with no surface and no hydrogen of their own. A learned potential cooled each from a melt, at 10 K/ps from 1,900 to 700 K, at no pressure. r²SCAN relaxed the cells to zero pressure, though a cube keeps a shear stress of about 1 GPa, and aged them: it put a vacancy (neutral, and +2) or a proton at each O, or a hydride beside each metal atom, relaxed, undid that and relaxed again, and kept any form that was over 0.04 eV lower with no O–O or metal–metal bond. A wider search can still find lower ones. A sputtered or ALD film isn't made so, and its structure may differ.", "known_errors": "Against PySCF's r²SCAN with all electrons in 11 small molecules, the gradients at In, Ga and Zn were on average 10 to 12% too small with the usual potentials, and 2 to 4% with semicore ones, which free the next s and p shells. With either they were about 4% too small at O, and 3% too large at H. In four cells of amorphous InGaZnO₄, semicore potentials raised In's by 10%, Ga's by 9% and Zn's by 4%. No value here is corrected for that. In five defects' cells with the usual potentials, a cutoff of 600 eV or four k-points moved an element's in r²SCAN by under 1% on average. No larger cell was tried, and no second code has repeated a film.", "lab_check": "Against seven measured couplings of Zn, Ga and O in crystalline oxides and hydroxides, r²SCAN's median miss was 20%, which misses our bar of 15%, LAK's 20% and HSE06's 18%. r²SCAN's were 20 to 26% too small at three Ga, 43% at the one Zn, and up to 17% too large at three O. With semicore potentials, which we tried afterwards, its median miss was 18%. We found none at In or H, or in a film.", "series": "Quadrupole couplings: added H atoms in amorphous In–Ga oxide (In:Ga = 1:1)", "cell": {"name": "cell 2, site 102", "atoms_with_no_defect": "In36 Ga36 O108", "side_Å": 13.21, "film's_density_g/cm³": 6.02}, "charge": "−1", "hydrogen_is": "H on metal", "atoms_within_4_Å_of_the_defect_or_described_below,_by_their_numbers_in_this_cell,_xyz_in_Å": "H 180: 0.00 0.00 0.00; In 19: 0.32 -0.75 -1.58; Ga 64: 1.09 1.56 0.77; In 22: -0.75 -0.55 2.10; O 152: -0.49 1.47 1.75; O 103: 2.30 0.14 0.65; O 172: -1.80 -0.58 -1.75; O 123: -1.21 -2.24 0.98; O 130: 1.68 2.17 -0.86; O 175: 0.92 -1.78 2.32; O 139: -0.21 1.25 -2.82; O 160: 1.17 -2.79 -0.82; O 99: 2.29 -0.42 -2.17; O 92: -1.74 2.52 -0.90; Ga 53: -2.05 1.24 -2.27; O 102: -3.24 -0.01 0.67; In 25: -2.52 2.00 0.96; Ga 54: 3.23 0.74 -0.91; Ga 44: 0.33 -3.32 0.83; Ga 49: 0.89 2.79 -2.42; In 3: 2.81 -0.85 2.46; In 28: -3.14 -2.33 0.26; O 164: -0.17 -2.17 -3.28; O 84: 2.23 2.58 1.97", "about_this_form": ["The perfect film here is a lower form of the cell, to which the search for this defect led.", "This form came from a search for H on metal, which usually isn't the lowest at this charge: in r²SCAN a hydroxyl beside a metal–metal bond is often lower."], "nuclei": [{"nucleus": "²H of atom 180", "is": "an H on metal", "neighbours_(and_how_many_O_each_metal_has)": "In at 1.78 Å (5 O), Ga at 2.05 Å (4 O), In at 2.30 Å (4 O); nearest O at 2.34 and 2.40 Å", "C_Q_MHz": {"r²SCAN": 0.058, "LAK": 0.06, "HSE06": 0.059}, "η": {"r²SCAN": 0.36, "LAK": 0.36, "HSE06": 0.38}}, {"nucleus": "¹⁷O of atom 172", "is": "the most changed O within 4 Å", "neighbours_(and_how_many_O_each_metal_has)": "Ga at 1.86 Å (4 O), Ga at 1.91 Å (5 O), In at 2.14 Å (5 O)", "from_the_defect_Å": 2.58, "in_the_perfect_film": "Ga at 1.90 Å (4 O), Ga at 1.96 Å (5 O), In at 2.07 Å (5 O)", "moved_from_there_Å": 0.23, "in_the_perfect_film_in_r²SCAN": {"C_Q_MHz": 4.41, "η": 0.36}, "C_Q_MHz": {"r²SCAN": -3.78, "LAK": -3.65, "HSE06": -3.89}, "η": {"r²SCAN": 0.58, "LAK": 0.54, "HSE06": 0.61}}, {"nucleus": "¹¹⁵In of atom 19", "is": "the nearest metal to an H on metal", "neighbours": "O at 2.08, 2.14, 2.26, 2.33 and 2.41 Å; H at 1.78 Å; nearest metal Ga at 2.92 Å", "from_the_defect_Å": 1.78, "in_the_perfect_film": "O at 2.02, 2.07, 2.21, 2.25 and 2.37 Å; nearest metal Ga at 2.87 Å", "moved_from_there_Å": 0.17, "in_the_perfect_film_in_r²SCAN": {"C_Q_MHz": -425, "η": 0.56}, "C_Q_MHz": {"r²SCAN": 331, "LAK": 329, "HSE06": 345}, "η": {"r²SCAN": 0.53, "LAK": 0.53, "HSE06": 0.53}}], "other_atoms_within_4_Å": {"columns": "the atom (and its neighbours), its distance from the defect in Å, C_Q in MHz in the perfect film in r²SCAN, the same here in r²SCAN, LAK and HSE06, and η here in r²SCAN", "rows": ["Ga 64 (4 O and 1 H, was 4 O) 2.05 -17.7 -21.2 -21.4 -22.3 0.46", "In 22 (4 O and 1 H, was 4 O) 2.30 253 227 224 242 0.97", "O 152 (In2Ga) 2.34 5.67 5.42 5.13 5.62 0.69", "O 103 (InGa2) 2.39 2.33 5.47 5.21 5.65 0.45", "O 123 (In2Ga) 2.73 5.04 5.43 5.01 5.70 0.41", "O 130 (Ga3) 2.88 5.17 5.24 4.97 5.37 0.53", "O 175 (In3Ga) 3.06 1.44 1.70 -1.59 1.81 0.99", "O 139 (In2Ga2) 3.09 1.35 -1.56 -1.51 -1.59 0.52", "O 160 (In3Ga) 3.13 -2.34 -2.70 -2.51 -2.85 0.43", "O 99 (In3Ga) 3.18 2.78 2.60 2.45 2.70 0.31", "O 92 (InGa2) 3.19 5.09 5.18 4.84 5.40 0.72", "Ga 53 (5 O) 3.30 17.6 16.9 17.1 17.3 0.66", "O 102 (In3Ga) 3.31 4.04 4.37 4.18 4.48 0.35", "In 25 (6 O) 3.35 -269 -271 -270 -287 0.71", "Ga 54 (6 O) 3.43 16.0 18.2 18.5 18.5 0.24", "Ga 44 (5 O) 3.44 -10.7 -8.4 -8.4 -8.8 0.52", "Ga 49 (5 O) 3.80 9.6 11.2 11.3 11.5 0.58", "In 3 (6 O) 3.83 -324 -261 -261 -274 0.56", "In 28 (6 O) 3.92 -185 -222 -222 -233 0.58", "O 164 (In3Ga) 3.94 -2.02 -1.85 -1.77 -1.88 0.92", "O 84 (Ga3) 3.94 5.79 5.77 5.41 5.94 0.40"]}, "run_times": ["r²SCAN ground state, with core levels and field gradients, in VASP, 2 runs (180 to 181 atoms): 596 to 660 s each on 16 vCPUs (Intel Xeon).", "LAK ground state, with core levels and field gradients, in VASP (181 atoms): 790 s on 16 vCPUs (Intel Xeon).", "HSE06 ground state, with core levels and field gradients, in VASP (181 atoms): 5,999 s on 16 vCPUs (AMD EPYC)."]}